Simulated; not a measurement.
{"formula": "Rb2MoO2F4", "space_group": "Ama2", "property": "point defect", "of": {"defect": "Rb vacancy", "site": ["Rb", "4b", 0.25, 0.0475, 0]}, "method": {"name": "r²SCAN supercell at one k-point, searched from several starting structures in PBEsol, corrected for its size, and set against HSE06's band edges", "program": "VASP 6.6.1, with our DFT code for the band edges and the permittivity, and pydefect 0.10.1 for the correction", "known_error": "This sort of defect wasn't checked systematically, but donors' levels deeper than 0.1 eV were 0.4 eV from measured ones on average, and anion vacancies' 0.6 eV, and localised holes were up to 0.8 eV too deep; formation energies were 0.5 eV off for Schottky and Frenkel pairs, nearly all in halides, and a like calculation of neutral oxygen vacancies was 0.8 eV off."}, "notes": ["In such a compound of Mo, HSE06's gap may be too wide as well as too narrow, and the levels' depths err with it. The edges' error also passes into the formation energies of charged states, and of those with a shallow or localised carrier.", "The remaining notes are on the crystal's structure and ground state.", "In a wide-gap oxide of Ti, V, Nb, Ta, Mo or W, the gap in r²SCAN is typically 0 to 15% below the measured edge of absorption, by our tests."], "caution": "Some of these results are doubtful; see the notes after them.", "structure": {"cell": {"a": 7.06, "b": 14.106, "c": 6.044}, "sites": [["Rb", "4b", 0.25, 0.0475, 0], ["Rb", "4b", 0.25, 0.2282, 0.4877], ["Mo", "4b", 0.25, 0.385, 0.0106], ["O", "8c", 0.0619, 0.3839, 0.1918], ["F", "4b", 0.25, 0.018, 0.458], ["F", "4b", 0.25, 0.2475, 0.974], ["F", "8c", 0.0694, 0.378, 0.7449]], "relaxed_in": "r²SCAN", "starting_structure": "a calculated one from the Materials Project"}, "values": {"host_band_gap_eV": 5.11, "stable_charges": [0, -1], "further_charges_may_be_stable": true, "transition_levels": [{"charges": "0/-1", "above_valence_band_eV": 1.77, "below_conduction_band_eV": 3.34, "kind": "hole localised at the defect"}], "formation_energy_with_fermi_level_at_valence_band_top_eV": {"0": 1.7, "-1": 3.47}, "formation_energy_with_fermi_level_in_mid_gap_eV": 0.91, "growth_for_these_energies": {"favours_the_defect": "most", "chemical_potentials_from_elements_at_0_K_eV": {"Rb": -3.91}, "in_equilibrium_with": ["O₂ gas at 1000 K and 1 bar", "solid RbMoO₂F₃ from OQMD", "solid RbMo₂O₂F₉ (structure by analogy)"]}, "opposite_growth": {"chemical_potentials_from_elements_at_0_K_eV": {"Rb": -2.4}, "in_equilibrium_with": ["solid RbF from the Materials Project", "solid Rb₃Mo₂O₄F₅ (structure by analogy)"], "adds_to_formation_energy_eV": 1.51}, "unpaired_electrons": {"0": 1, "-1": 0}, "capture_of_a_carrier": {"charge_before": 0, "captures": "electron", "zero_phonon_line_eV": 3.34, "relaxation_energy_eV": 1.68, "mean_phonon_energy_meV": 54, "huang_rhys_factor": 31.1, "classical_barrier_to_nonradiative_capture_eV": 0.41, "emission_peak_if_radiative_eV": 1.66, "emission_width_at_300_K_eV": 0.8}}, "ground_state": {"method": "r²SCAN", "program": "our DFT code", "energy_above_hull_meV_per_atom": 0, "magnetic_order": "none"}, "notes_on_the_results": {"notes": ["Charges from +1 to −1 were calculated, in a supercell of 72 atoms whose images lie 10.4 Å apart. There, at one mean-value k-point, away from Γ, VASP relaxed eight defect structures with PBEsol, and then, with r²SCAN, the best at each charge that the defect held. A relaxation stops, often at its first step in the second functional, once it is predicted to gain under 4 meV more in the first or 8 meV in the second, and that gain is counted. One that runs out of steps may have up to 50 meV left. The size correction (after Kumagai and Oba) uses a static permittivity of 6.1 to 7.8 by axis. Of two sites it is on the one that is lowest at a charge of −1, by 0.33 eV in PBEsol. Its other charges were started only there, and on another site its levels may differ.", "Aligned by the mean electrostatic potential, HSE06's valence-band top lies 0.81 eV below r²SCAN's, and its conduction-band bottom 0.44 eV above r²SCAN's, whose gap is 3.86 eV with the supercell's settings. Unless it is said below, a deep level stays put while those edges move, so its depth changes by that edge's shift.", "At the level (0/−1) the hole is localised on a pair of O that were 2.64 Å apart. Its energy is taken from the orbital that it empties, in the distorted cell with that orbital filled, since r²SCAN would spread it out, and moves with the valence-band top from r²SCAN to HSE06. It isn't known whether the defect can turn positive, since no starting structure put a second hole into the first one's distortion.", "At a charge of −1, its 7 nearest F (at first 2.80 to 3.30 Å away) move by up to 0.2 Å outwards and 0.1 Å inwards, and its 4 nearest O (at first 3.04 to 3.25 Å away) move about 0.1 Å outwards. At a charge of 0 the defect has the localised hole. It is shared by two O, which close from 2.64 to 2.32 Å and hold 49% and 46% of its orbital.", "At a charge of 0 the defect can capture an electron from the conduction-band bottom, which frees 3.34 eV. The atoms then move, by 5.7 amu^½ Å in mass-weighted distance, and give 1.68 eV to phonons, so the emission peaks at 1.66 eV. Of that relaxation, 0.45 eV is the correction for the cell's size, mostly for the ions' polarisation beyond it. The motion and its forces are only those within the cell. By the forces that set off that motion, the phonons' mean energy is 54 meV, and so the Huang–Rhys factor is 31. That makes the band 0.71 eV wide at half its height in the cold, and 0.80 eV at 300 K. The two states' parabolas cross 0.41 eV up, which is the classical barrier to capture without light. Any error in HSE06's gap passes into these energies. Stiff modes rule the phonons' mean energy, so the Huang–Rhys factor is a lower bound. The electron is taken from its band's edge, though by this method it first traps itself in this crystal, by 1.09 eV, which would lower the zero-phonon line by as much. In our tests in GaN, this method's emission peaks were 0.15 to 0.9 eV too low.", "These further numbers aren't settled. A state at a charge of +1 isn't counted, since this method can't put a further, loosely held hole on the same footing as the trapped first one. If it is counted, then by r²SCAN's own states, at +1, 0 and −1, without the trapped one, (+1/−1) lies 0.50 eV above the valence-band top.", "By this method a hole also traps itself in the perfect crystal, by 1.18 eV, so no more than the rest of its depth binds it to the defect.", "F₂ and O₂ are taken as no richer than at 1000 K and 1 bar, and all else is at 0 K. With the Fermi level less than 1.65 eV below the conduction-band bottom its energy is below zero, so it would form until it had pushed the Fermi level back.", "Another form of this crystal is 1 meV per atom lower, so this one may be unstable to a distortion that this supercell can't hold."]}, "run_times": {"this_property": ["Our DFT code, r²SCAN single point (18 atoms, 36 k-points): 19 s on 4 vCPUs (Intel Xeon).", "Our DFT code, HSE06 single point with band energies (18 atoms, 3×3×3 k-mesh, bands at 2 k-points): 37 s on 16 vCPUs (AMD EPYC).", "Our DFT code, r²SCAN single point with band energies (18 atoms, 72 k-points, bands at 4 k-points): 32 s on 4 vCPUs (Intel Xeon).", "Our DFT code, r²SCAN DFPT Γ-point phonons, permittivity and Born charges with their ground state (18 atoms, 36 k-points, further k-points of its own for the field's response): 31 s on 16 vCPUs (AMD EPYC).", "pydefect, finite-size charge corrections, 18 runs: 2 to 4 s each on 4 vCPUs (Intel Xeon), summing to 39 s.", "Its runs, timed or not, include those on the perfect crystal, and any on an element, but not those behind its hull of competing phases."]}}